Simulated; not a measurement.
{"material": "amorphous Si₅₃N₄₇ at 2.828 g/cm³", "family": "covalent amorphous films", "design": {"base": "Si", "second": "N", "second_percent": 47, "third": null, "third_percent": 0, "fourth": null, "fourth_percent": 0, "packing": 99}, "nominal_atomic_percent": {"N": 47.0, "Si": 53.0}, "method": "One cell of this glass, which learned potentials quenched from the melt and DFT then relaxed. One cell's values scatter about the glass's. Springs hindered gas molecules from forming while it was hot, and where there is Si they also hinder any O from bonding to C or H. The density is an input. So fast a quench leaves far more dangling bonds than a real film has, and the composition may really crystallise or unmix. VASP then calculated the cells in r²SCAN+rVV10 at one k-point, without spin. A cell counts as relaxed if no force is over 0.15 eV/Å. A learned potential proposes how the ions follow a strain or a field, and directions in which it slides are pinned. That can leave one cell's modulus a fifth too high. The moduli are Voigt's averages, an upper bound. Neighbours are counted within 0.4 Å of the sum of their covalent radii but not across four-membered rings, and their means are over the atoms other than hydrogen. The mean bond length averages each kind of bond's median, and leaves out bonds to hydrogen. The formation energy is from the elements' crystals and molecules, whose runs had their own cutoff and k-meshes, with no correction. The electrons' responses are plain r²SCAN's. The spectrum is of independent electrons on a finer mesh, with the empty bands raised by HSE06's shift. The index is at 633 nm, from ε∞ in a finite field, with that spectrum's dispersion. A defect's absorption can pull a cell's index below √ε∞.", "check_against_measurements": {"summary": "Against measurements on deposited films, at their measured densities, this method's mean error, and its root-mean-square error in a change, were: Young's modulus 15% high and 31% (9 cases, and 4 with no value); index 31% high and 76% (10 cases, and 7 with no value); dielectric constant κ 4% low and 23% (13 cases, and 1 with no value). Over amorphous materials of all sorts, they were 1% high and 2% for 50 bond lengths, and 1% high and 13% for 53 coordination numbers. The index did no better than predicting no change. No formation energy or thermal conductivity was compared.", "properties": {"Young's modulus": {"bar": "missed, with an error in a change of 31%, against a bar of 22% and 143% for predicting no change", "least_change_taken_as_resolved": "37%"}, "dielectric constant κ": {"bar": "missed, with an error in a change of 23%, against a bar of 15% and 40% for predicting no change", "least_change_taken_as_resolved": "27%"}, "mean bond length": {"bar": "missed, with an error in a change of 2.7% among films, against a bar of 2% and 22% for predicting no change", "least_change_taken_as_resolved": "4%"}, "mean coordination number": {"bar": "missed, with an error in a change of 13% (15% among films), against a bar of 10% and 69% for predicting no change", "least_change_taken_as_resolved": "17%"}}, "failed": {"refractive index": "an error in a change of 76%, against a bar of 3.5% and 18% for predicting no change"}}, "atoms_in_the_cell": {"N": 46, "Si": 52}, "density_g_per_cm3": 2.828, "youngs_modulus_gpa": 205.797, "mean_coordination": 3.469, "mean_bond_length_angstrom": 1.869, "formation_energy_ev_per_atom": -0.742, "pressure_gpa": -0.526, "static_dielectric_constant": 11.444, "refractive_index": 2.613, "bulk_modulus_gpa": 131.135, "shear_modulus_gpa": 83.087, "electronic_dielectric_constant": 6.374, "hse06_gap_between_levels_at_gamma_ev": 1.317, "failures": [], "structure_from_the_learned_potential": {"cubic_cell_side_angstrom": 10.731, "positions_angstrom": {"N": [[0.772, 5.975, 8.826], [7.876, 9.268, 9.094], [9.941, 10.458, 3.366], [10.022, 3.378, 5.732], [8.619, 2.356, 10.297], [4.523, 7.047, 10.331], [3.054, 0.371, 3.049], [8.078, 1.343, 5.106], [6.577, 5.728, 8.505], [10.142, 6.103, 6.342], [2.938, 0.216, 0.193], [9.069, 6.97, 9.301], [5.929, 6.988, 4.819], [8.192, 8.029, 6.463], [8.132, 5.21, 0.204], [8.847, 4.319, 8.216], [6.601, 3.037, 8.345], [0.165, 8.474, 5.013], [9.384, 9.187, 1.082], [5.047, 9.628, 9.748], [3.227, 4.655, 0.235], [5.702, 5.231, 1.287], [4.293, 2.79, 2.002], [7.368, 9.675, 3.171], [3.634, 6.662, 2.418], [2.048, 7.118, 6.429], [0.525, 8.611, 10.09], [7.641, 4.909, 5.841], [6.879, 7.874, 0.666], [7.758, 6.014, 2.889], [5.264, 3.765, 6.488], [3.706, 5.392, 5.066], [5.785, 0.803, 3.24], [3.854, 5.63, 8.105], [1.807, 8.958, 1.786], [6.224, 9.899, 5.598], [10.578, 8.332, 7.672], [1.698, 4.456, 6.764], [4.716, 9.334, 1.679], [5.615, 8.038, 7.604], [2.52, 9.581, 8.362], [7.105, 2.803, 1.508], [7.021, 10.625, 0.643], [3.865, 2.434, 4.692], [5.866, 4.242, 3.79], [0.418, 0.475, 0.954]], "Si": [[2.757, 3.329, 1.334], [7.896, 1.341, 0.868], [6.604, 4.468, 7.288], [0.191, 10.165, 4.762], [9.984, 3.198, 2.507], [9.025, 2.629, 4.527], [10.688, 0.4, 7.239], [9.543, 7.442, 5.419], [0.284, 6.163, 1.807], [5.118, 6.68, 8.634], [1.222, 4.256, 2.995], [5.775, 3.705, 2.115], [2.427, 10.487, 4.602], [3.529, 10.426, 9.366], [8.45, 3.647, 0.771], [6.863, 5.566, 4.335], [0.599, 6.834, 7.32], [8.478, 1.004, 6.938], [7.949, 9.176, 0.109], [9.216, 4.712, 6.529], [2.949, 5.663, 6.581], [6.457, 8.162, 6.033], [1.205, 4.303, 8.462], [6.129, 10.252, 2.108], [0.896, 2.008, 8.747], [0.396, 9.466, 0.814], [8.878, 8.212, 8.095], [10.685, 6.933, 10.058], [8.128, 5.581, 9.254], [5.342, 2.319, 7.423], [4.194, 5.927, 0.914], [2.655, 1.738, 5.799], [3.258, 1.837, 8.239], [3.285, 4.373, 9.235], [4.253, 1.585, 3.257], [8.246, 2.661, 8.63], [1.048, 3.518, 5.43], [8.941, 9.14, 2.782], [1.997, 8.062, 4.941], [3.13, 10.074, 1.671], [4.16, 6.886, 4.201], [6.293, 0.243, 6.981], [9.894, 0.932, 2.066], [6.936, 0.121, 4.363], [4.629, 3.942, 4.942], [6.183, 9.418, 8.528], [5.221, 8.46, 0.267], [7.123, 6.194, 1.272], [9.245, 6.899, 3.228], [0.894, 9.384, 8.553], [2.029, 7.424, 2.582], [1.663, 1.416, 0.202]]}}, "structure_relaxed_by_dft": {"cubic_cell_side_angstrom": 10.731, "positions_angstrom": {"N": [[0.779, 5.972, 8.823], [7.858, 9.247, 9.104], [9.913, 10.493, 3.383], [10.046, 3.357, 5.738], [8.624, 2.346, 10.299], [4.535, 7.036, 10.323], [3.057, 0.396, 3.013], [8.044, 1.362, 5.145], [6.588, 5.741, 8.484], [10.16, 6.097, 6.33], [2.944, 0.234, 0.154], [9.065, 6.963, 9.305], [5.964, 6.978, 4.824], [8.18, 8.016, 6.465], [8.13, 5.2, 0.203], [8.836, 4.317, 8.209], [6.587, 3.056, 8.397], [0.154, 8.502, 5.009], [9.374, 9.202, 1.099], [5.038, 9.625, 9.752], [3.256, 4.653, 0.234], [5.704, 5.239, 1.3], [4.29, 2.8, 1.999], [7.36, 9.663, 3.194], [3.632, 6.696, 2.416], [2.061, 7.119, 6.408], [0.479, 8.603, 10.089], [7.678, 4.86, 5.821], [6.874, 7.864, 0.674], [7.791, 6.014, 2.879], [5.293, 3.76, 6.49], [3.732, 5.387, 5.053], [5.784, 0.803, 3.242], [3.861, 5.633, 8.095], [1.816, 8.986, 1.756], [6.221, 9.917, 5.629], [10.555, 8.309, 7.661], [1.719, 4.455, 6.759], [4.709, 9.341, 1.669], [5.612, 8.039, 7.6], [2.497, 9.431, 8.411], [7.085, 2.799, 1.489], [7.018, 10.611, 0.657], [3.897, 2.428, 4.69], [5.899, 4.236, 3.792], [0.411, 0.484, 0.95]], "Si": [[2.756, 3.331, 1.33], [7.883, 1.333, 0.868], [6.635, 4.461, 7.288], [0.191, 10.199, 4.764], [9.943, 3.185, 2.529], [8.96, 2.68, 4.569], [10.674, 0.405, 7.274], [9.55, 7.46, 5.439], [0.305, 6.187, 1.823], [5.123, 6.69, 8.629], [1.201, 4.229, 2.982], [5.769, 3.714, 2.117], [2.412, 10.477, 4.539], [3.498, 10.372, 9.328], [8.438, 3.641, 0.776], [6.901, 5.563, 4.329], [0.616, 6.839, 7.306], [8.459, 1.012, 6.979], [7.945, 9.165, 0.121], [9.25, 4.706, 6.531], [2.961, 5.671, 6.554], [6.453, 8.168, 6.034], [1.214, 4.315, 8.447], [6.124, 10.239, 2.122], [0.92, 2.023, 8.724], [0.394, 9.469, 0.809], [8.868, 8.204, 8.097], [10.679, 6.927, 10.052], [8.123, 5.584, 9.255], [5.308, 2.362, 7.488], [4.201, 5.946, 0.933], [2.677, 1.703, 5.749], [3.207, 1.7, 8.123], [3.268, 4.433, 9.242], [4.26, 1.592, 3.246], [8.236, 2.672, 8.639], [1.073, 3.501, 5.437], [8.943, 9.157, 2.803], [2.068, 8.074, 4.915], [3.13, 10.098, 1.639], [4.193, 6.91, 4.232], [6.271, 0.271, 7.012], [9.889, 0.935, 2.065], [6.924, 0.127, 4.373], [4.658, 3.94, 4.943], [6.171, 9.416, 8.531], [5.217, 8.453, 0.268], [7.125, 6.194, 1.27], [9.256, 6.919, 3.24], [0.856, 9.374, 8.542], [2.028, 7.463, 2.598], [1.66, 1.422, 0.186]]}}, "run_times": ["melt and quenches on learned NEPs in LAMMPS, and an anneal on PET-MAD-S 1.6, 6 runs (98 to 102 atoms): 4,062 to 4,624 s each on 4 vCPUs (AMD EPYC).", "r²SCAN+rVV10 relaxation in VASP, 6 runs (98 to 102 atoms): 312 to 799 s each on 16 vCPUs (AMD EPYC).", "r²SCAN response to a field in VASP, 4 runs (98 to 102 atoms): 774 to 1,864 s each on 16 vCPUs (AMD EPYC, Intel Xeon).", "r²SCAN+rVV10 force constants in VASP, 4 runs (98 to 102 atoms): 551 to 814 s each on 16 vCPUs (AMD EPYC).", "r²SCAN+rVV10 elastic constants in VASP, 6 runs (98 to 102 atoms): 568 to 1,438 s each on 16 vCPUs (AMD EPYC, Intel Xeon).", "HSE06 levels in VASP, 4 runs (98 to 102 atoms): 99 to 131 s each on 16 vCPUs (AMD EPYC, Intel Xeon).", "r²SCAN optical spectrum in VASP, 4 runs (98 to 102 atoms): 309 to 546 s each on 16 vCPUs (AMD EPYC, Intel Xeon)."]}